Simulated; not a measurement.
{"formula": "LiBaPb2", "space_group": "P2_1/m", "property": "band gap", "method": {"name": "HSE06, without phonons or spin–orbit coupling", "program": "dft", "known_error": "In our tests HSE06 closed several narrow gaps, of up to 0.3 eV, and an optical one of 0.75 eV. A zero can also be false where the real crystal has a lower symmetry."}, "values": {"band_gap_eV": 0.0, "band_gap_with_spin_orbit_eV": null}, "structure": {"cell": {"a": 5.19, "b": 4.752, "c": 10.629, "beta": 101.52}, "sites": [["Li", "2e", 0.1309, 0.25, 0.3598], ["Ba", "2e", 0.4152, 0.25, 0.7975], ["Pb", "2e", 0.0419, 0.25, 0.0879], ["Pb", "2e", 0.6884, 0.25, 0.4855]], "relaxed_in": "r²SCAN", "starting_structure": "a guess, made by putting other elements into another crystal's structure, and relaxing or resizing it with learned potentials"}, "ground_state": {"method": "r²SCAN", "program": "dft", "energy_above_hull_meV_per_atom": 0, "band_gap_eV": 0.0, "band_gap_with_spin_orbit_eV": 0.0, "magnetic_order": "none"}, "notes_on_the_results": {"notes": ["HSE06 with spin–orbit coupling wasn't run, since so plain a metal would have no gap with it either."]}, "run_times": {"this_property": ["HSE06 single point with band energies (8 atoms, 64 k-points, bands at 5 k-points): 38 s on 16 vCPUs (Intel Xeon)."]}}